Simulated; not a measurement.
{"material": "amorphous SiO₂/largely crystalline HfO₂ with an oxide layer of 75% Ca and 25% Ti", "family": "dipole layers between amorphous silica and largely crystalline hafnia", "design": {"dopant": "Ti", "codopant": "Ca", "share": 75}, "added_cations_1e14_per_cm2": {"Ca": 5.44, "Ti": 1.81}, "method": "Learned potentials made this structure. NEP89 quenched the two films, and PET-MAD relaxed them, and then, with every mass set to 25 u, melted the middle of the stack at 5000 K, held it at 3200 K for 4.5 ps, cooled it to 1400 K in 9 ps and then to 100 K, and relaxed it. r²SCAN at 500 eV (PAW, Γ point, dipole correction) then relaxed it for up to 12 steps, towards 0.12 eV/Å. Atoms tagged 0 stayed where the potentials put them, and those tagged 2 moved as one body. The undoped stacks' and crystalline oxides' values were calculated beforehand in the DFT code, with the same PAW files. A threshold shift is the vacuum step of a blank, which is the same stack with a layer of HfO₂, less this stack's.", "check_against_measurements": "This method missed its check: for six elements, differences between mean shifts were 0.32 V off, where 0.25 was allowed and predicting no change gives 0.44. That supports a large change's direction, and not its size. The other quantities are unchecked. No measured shift was compared for Ca. Measured with Ti alone, in other stacks: about +0.25 V for 1 nm of its oxide (Maeng et al., Applied Physics Letters 96, 082905, 2010).", "limits": "There is no silicon channel, gate metal or fixed charge, and the layer was put at the interface by hand. The potentials have no explicit long-range electrostatics. PET-MAD's energies favour large dipoles more than r²SCAN's do, so it probably exaggerates differences between layers. The slab's free faces can set its gap. The melt's height is fixed by an assumed volume for each oxide, which the added thickness mostly repeats.", "note": "This is one small glass. Its step scatters from glass to glass by 0.6 to 1.2 V, depending on the layer, so only the mean of many is a prediction. A state's shares are as the DFT code divides it among the atoms, and another division would give other shares.", "zero_of_the_shifts": "The blank only adds HfO₂ to HfO₂, which should shift nothing, yet its vacuum step lies 0.26 ± 0.05 V from that of the stack with no layer, for an unknown cause. So the zero of these shifts is unsure by about that much, and those from the blank were mostly more negative than the measured ones.", "threshold_shift_of_all_cells_V": {"mean": -0.563, "standard_error": 0.072, "cells": 128, "mean_from_the_stack_with_no_layer": -0.298}, "r2SCAN": {"vacuum_step_hafnia_less_silica_eV": -1.52, "slab_gap_eV": 3.986, "highest_filled_state_shares": {"O": 0.95, "Si": 0.04, "Hf": 0.0, "Ca": 0.0, "Ti": 0.0}, "lowest_empty_state_shares": {"O": 0.25, "Si": 0.01, "Hf": 0.05, "Ca": 0.01, "Ti": 0.68}, "threshold_shift_V": 0.02, "largest_force_left_eV_per_angstrom": 0.083, "dopants": {"Ca": {"effective_coordination_number": 5.02, "oxygen_bond_angstrom": 2.359, "share_of_its_oxygens_on_Si": 0.32, "share_of_its_oxygens_on_Hf": 0.64}, "Ti": {"effective_coordination_number": 3.92, "oxygen_bond_angstrom": 1.819, "share_of_its_oxygens_on_Si": 0.5, "share_of_its_oxygens_on_Hf": 0.38}}, "Si_O_Si_bridges": 45, "oxygens_on_one_Si": 7, "O_O_bonds": 0}, "structure_from_the_learned_potentials": {"cell_angstrom": [10.5, 10.5, 28.0], "elements": "O Si O O O O Si O O O Si O O O Si O O Si O Si O Si O O O Si O Si Si O Si Si O O O O Si O O O O O Si O O O O O Si Si Si Si O O O O O O O O Si O O Si Si Si O O Si O Si O O Hf O Hf Hf Hf Hf O Hf O Hf Hf O O Hf O Hf O Hf O Hf O O Hf O O O Hf O Hf O O O O O O O O O O Hf O O O O O O O O O O O Hf Hf Hf O Hf O O Hf O O O O Hf O Hf O Hf O O O O Ca O O O O Ca Ca O O Ca O O Ca O Ti Ti Ca", "tags": "010100001001101001000101011101000010001111011110110101011011111010010011112211221221121212112222111112212221122121222111122212211112121112222121111111111111111111", "positions_angstrom": [[2.121, 7.28, 5.016], [6.223, 9.236, 9.648], [10.264, 1.556, 7.75], [6.25, 1.792, 11.874], [2.691, 8.242, 7.505], [8.355, 8.876, 6.57], [4.831, 10.38, 5.899], [0.05, 10.174, 5.79], [8.218, 9.154, 12.932], [6.27, 8.581, 8.138], [0.687, 0.964, 6.527], [2.274, 8.709, 11.518], [1.845, 2.637, 9.293], [10.127, 7.461, 5.387], [1.059, 7.698, 11.149], [0.096, 8.623, 7.802], [5.405, 4.219, 6.165], [5.588, 4.624, 9.736], [1.073, 3.748, 7.355], [0.381, 2.865, 8.51], [3.674, 9.359, 5.321], [9.912, 2.28, 11.264], [3.021, 3.514, 5.492], [7.56, 8.67, 10.412], [0.8, 4.905, 5.032], [6.502, 3.023, 12.894], [7.553, 4.106, 12.256], [6.902, 1.748, 10.36], [0.868, 6.426, 5.599], [6.351, 3.154, 9.624], [1.425, 3.586, 5.78], [3.498, 0.993, 8.122], [4.831, 1.484, 5.425], [4.603, 10.494, 7.492], [6.36, 0.386, 9.64], [6.742, 6.724, 6.408], [9.913, 8.779, 6.34], [4.023, 2.496, 7.724], [3.213, 0.614, 9.687], [3.052, 2.21, 11.723], [8.476, 6.69, 11.974], [0.015, 3.672, 12.144], [6.857, 8.356, 6.652], [4.209, 4.352, 10.612], [2.493, 4.448, 12.83], [9.989, 3.254, 9.773], [6.446, 5.696, 10.61], [1.055, 6.288, 7.218], [3.678, 3.683, 11.982], [7.198, 5.688, 12.039], [1.317, 7.613, 8.108], [0.872, 4.89, 12.771], [0.813, 2.128, 5.377], [0.885, 6.379, 12.105], [2.126, 0.716, 7.269], [4.201, 9.804, 12.901], [0.208, 9.568, 14.322], [6.137, 9.443, 5.656], [8.48, 1.637, 10.624], [1.358, 7.194, 9.648], [3.914, 8.65, 11.832], [0.723, 1.203, 11.074], [4.917, 3.6, 13.073], [5.452, 5.758, 6.779], [8.578, 8.287, 11.588], [3.242, 7.932, 5.987], [4.287, 6.706, 6.172], [4.902, 8.764, 10.503], [4.372, 2.923, 6.181], [5.309, 5.519, 8.385], [2.172, 1.616, 10.473], [0.416, 5.02, 14.336], [4.37, 2.019, 19.141], [7.645, 5.904, 17.49], [2.587, 3.482, 20.963], [4.338, 4.896, 21.449], [4.231, 5.783, 17.362], [9.55, 3.368, 18.784], [4.337, 10.143, 21.463], [6.092, 6.008, 21.169], [6.271, 8.689, 18.831], [9.586, 3.478, 20.967], [0.837, 4.893, 21.449], [2.424, 8.833, 18.867], [2.305, 4.761, 17.319], [2.587, 0.756, 21.167], [9.708, 8.661, 18.772], [4.336, 8.769, 22.934], [0.687, 0.918, 17.086], [7.834, 3.52, 22.922], [4.364, 0.71, 17.37], [4.264, 4.695, 19.181], [9.588, 2.227, 22.551], [2.587, 8.73, 20.979], [4.334, 3.524, 22.92], [0.838, 10.142, 21.463], [9.365, 2.217, 16.995], [7.977, 6.384, 15.705], [0.91, 2.216, 18.595], [0.863, 6.081, 17.95], [7.883, 2.092, 19.026], [7.839, 4.894, 21.453], [0.837, 6.328, 22.98], [10.327, 7.555, 17.064], [4.338, 1.085, 22.98], [6.085, 3.484, 20.965], [6.085, 8.731, 20.98], [0.823, 4.607, 19.398], [9.609, 4.95, 17.496], [0.838, 1.084, 22.981], [0.84, 3.522, 22.92], [9.648, 10.128, 17.334], [2.588, 7.475, 22.558], [6.048, 4.524, 17.259], [7.843, 6.328, 22.983], [9.587, 0.751, 21.172], [6.09, 0.756, 21.169], [2.806, 7.223, 17.714], [6.374, 6.118, 13.339], [7.779, 4.598, 19.3], [0.81, 9.989, 19.33], [9.589, 6.006, 21.165], [9.586, 8.727, 20.978], [4.338, 6.329, 22.978], [6.127, 3.182, 18.868], [7.836, 10.141, 21.465], [6.088, 2.232, 22.55], [5.703, 7.016, 17.913], [2.692, 3.261, 18.791], [7.89, 9.954, 19.248], [4.388, 0.749, 15.376], [2.588, 2.232, 22.549], [4.34, 9.62, 19.175], [2.586, 6.008, 21.164], [8.028, 7.481, 18.73], [2.447, 10.25, 17.292], [7.883, 0.738, 17.412], [7.838, 1.082, 22.984], [9.589, 7.474, 22.558], [0.838, 8.769, 22.934], [6.089, 7.477, 22.56], [4.986, 7.921, 15.108], [7.833, 8.768, 22.936], [6.184, 9.899, 17.233], [1.025, 1.738, 15.324], [9.328, 3.029, 14.706], [9.499, 1.566, 12.875], [4.016, 7.172, 12.539], [0.831, 7.448, 19.387], [3.305, 2.497, 16.964], [5.937, 9.885, 14.483], [2.171, 3.747, 15.31], [6.141, 1.906, 17.22], [4.116, 5.246, 15.375], [5.26, 3.107, 15.547], [8.166, 0.361, 15.219], [7.037, 2.728, 14.348], [2.47, 0.052, 14.19], [10.148, 8.509, 11.229], [9.267, 10.475, 13.813], [4.781, 6.572, 14.103], [9.771, 7.262, 14.869]]}, "structure_after_r2SCAN": {"cell_angstrom": [10.5, 10.5, 28.0], "elements": "O Si O O O O Si O O O Si O O O Si O O Si O Si O Si O O O Si O Si Si O Si Si O O O O Si O O O O O Si O O O O O Si Si Si Si O O O O O O O O Si O O Si Si Si O O Si O Si O O Hf O Hf Hf Hf Hf O Hf O Hf Hf O O Hf O Hf O Hf O Hf O O Hf O O O Hf O Hf O O O O O O O O O O Hf O O O O O O O O O O O Hf Hf Hf O Hf O O Hf O O O O Hf O Hf O Hf O O O O Ca O O O O Ca Ca O O Ca O O Ca O Ti Ti Ca", "tags": "010100001001101001000101011101000010001111011110110101011011111010010011112211221221121212112222111112212221122121222111122212211112121112222121111111111111111111", "positions_angstrom": [[2.121, 7.28, 5.016], [6.252, 9.309, 9.605], [10.264, 1.556, 7.75], [6.398, 1.815, 11.822], [2.691, 8.242, 7.505], [8.355, 8.876, 6.57], [4.831, 10.38, 5.899], [0.05, 10.174, 5.79], [8.33, 9.19, 12.883], [6.27, 8.581, 8.138], [0.687, 0.964, 6.527], [2.33, 8.833, 11.48], [1.842, 2.7, 9.31], [10.127, 7.461, 5.387], [1.118, 7.824, 11.101], [0.096, 8.623, 7.802], [5.405, 4.219, 6.165], [5.6, 4.632, 9.705], [1.073, 3.748, 7.355], [0.381, 2.865, 8.51], [3.674, 9.359, 5.321], [9.912, 2.388, 11.174], [3.021, 3.514, 5.492], [7.603, 8.782, 10.36], [0.8, 4.905, 5.032], [6.628, 3.095, 12.774], [7.677, 4.166, 12.092], [6.969, 1.782, 10.275], [0.868, 6.426, 5.599], [6.404, 3.196, 9.58], [1.425, 3.586, 5.78], [3.498, 0.993, 8.122], [4.831, 1.484, 5.425], [4.603, 10.494, 7.492], [6.38, 0.45, 9.551], [6.742, 6.724, 6.408], [9.913, 8.779, 6.34], [4.023, 2.496, 7.724], [3.198, 0.646, 9.687], [3.072, 2.222, 11.73], [8.539, 6.76, 11.8], [0.068, 3.798, 12.036], [6.857, 8.356, 6.652], [4.191, 4.325, 10.493], [2.546, 4.541, 12.693], [9.97, 3.371, 9.712], [6.404, 5.741, 10.585], [1.055, 6.288, 7.218], [3.717, 3.708, 11.898], [7.285, 5.743, 11.926], [1.317, 7.613, 8.108], [0.93, 5.012, 12.65], [0.813, 2.128, 5.377], [0.944, 6.534, 12.076], [2.126, 0.716, 7.269], [4.292, 9.776, 12.961], [0.294, 9.828, 14.141], [6.137, 9.443, 5.656], [8.548, 1.658, 10.466], [1.422, 7.227, 9.643], [3.964, 8.734, 11.794], [0.706, 1.28, 11.037], [5.028, 3.668, 12.898], [5.452, 5.758, 6.779], [8.642, 8.375, 11.502], [3.242, 7.932, 5.987], [4.287, 6.706, 6.172], [4.938, 8.874, 10.474], [4.372, 2.923, 6.181], [5.309, 5.519, 8.385], [2.17, 1.658, 10.47], [0.452, 5.171, 14.199], [4.497, 2.525, 18.925], [7.76, 6.412, 17.236], [2.73, 4.006, 20.68], [4.48, 5.42, 21.166], [4.398, 6.319, 16.93], [9.673, 3.872, 18.496], [4.48, 10.667, 21.18], [6.234, 6.532, 20.886], [6.419, 9.118, 18.602], [9.729, 4.002, 20.684], [0.98, 5.418, 21.166], [2.563, 9.281, 18.602], [2.488, 5.241, 17.031], [2.73, 1.28, 20.884], [9.856, 9.127, 18.502], [4.479, 9.293, 22.651], [0.845, 1.354, 16.947], [7.976, 4.045, 22.639], [4.483, 1.12, 17.21], [4.43, 5.194, 18.872], [9.731, 2.751, 22.268], [2.729, 9.254, 20.696], [4.476, 4.048, 22.637], [0.981, 10.666, 21.18], [9.493, 2.646, 16.744], [8.007, 7.162, 15.529], [1.03, 2.752, 18.364], [1.043, 6.568, 17.678], [8.02, 2.614, 18.765], [7.982, 5.418, 21.169], [0.979, 6.852, 22.697], [10.506, 8.041, 16.805], [4.48, 1.609, 22.696], [6.227, 4.008, 20.682], [6.227, 9.255, 20.696], [0.963, 5.132, 19.115], [9.729, 5.452, 17.198], [0.98, 1.608, 22.698], [0.983, 4.046, 22.637], [9.792, 10.601, 17.112], [2.73, 7.999, 22.275], [6.194, 4.991, 16.909], [7.985, 6.852, 22.7], [9.73, 1.275, 20.888], [6.232, 1.28, 20.886], [2.953, 7.678, 17.466], [6.508, 6.158, 13.271], [7.904, 5.112, 19.026], [0.969, 10.499, 19.037], [9.731, 6.53, 20.882], [9.728, 9.251, 20.695], [4.48, 6.853, 22.695], [6.243, 3.708, 18.594], [7.978, 10.665, 21.182], [6.23, 2.756, 22.267], [5.848, 7.412, 17.812], [2.856, 3.784, 18.54], [8.013, 10.45, 18.981], [4.542, 1.035, 15.215], [2.731, 2.756, 22.265], [4.472, 10.116, 18.91], [2.729, 6.532, 20.881], [8.185, 7.971, 18.486], [2.575, 10.628, 17.01], [8.005, 1.184, 17.199], [7.98, 1.607, 22.701], [9.732, 7.998, 22.275], [0.98, 9.293, 22.651], [6.232, 8.001, 22.277], [4.945, 7.771, 15.255], [7.975, 9.292, 22.653], [6.298, 10.277, 16.983], [1.142, 2.022, 15.115], [9.47, 3.254, 14.478], [9.449, 1.744, 12.742], [4.074, 7.207, 12.395], [0.977, 7.939, 19.129], [3.351, 2.835, 16.761], [6.022, 9.908, 14.611], [2.225, 4.032, 15.154], [6.238, 2.312, 17.048], [4.157, 5.341, 15.043], [5.342, 3.38, 15.332], [8.214, 0.551, 15.071], [7.162, 2.947, 14.248], [2.579, 0.335, 14.127], [10.204, 8.623, 11.128], [9.296, 10.641, 13.678], [4.87, 6.62, 13.92], [9.905, 7.608, 14.644]]}, "run_times": ["melt and quench of 2 cells with the learned potential PET-MAD, 64 runs (162 atoms): 3,599 to 6,695 s each on 4 vCPUs (AMD EPYC, Intel Xeon).", "r²SCAN relaxation, 128 runs (162 atoms): 122 to 796 s each on 16 vCPUs (AMD EPYC, Intel Xeon).", "HSE06 single point, 4 runs (162 atoms): 448 to 781 s each on 16 vCPUs (AMD EPYC, Intel Xeon)."]}